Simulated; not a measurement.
{"step": "HCOOH* → HCOO* + H*", "covered_by": "PhEt*, 2 in the cell, or 1.2 a nm²", "abbreviations": {"PhEt": "ethylbenzene, C8H10"}, "face": "Mo(321)", "about": "Part of a network of reactions for the thermal atomic layer deposition of Mo on itself. The slab was cut from the crystal at rev-vdW-DF2's lattice (a = 3.149 Å), and is 8.2 Å thick, with its lowest 45% of atoms held. It has narrow (110) terraces, between close-packed steps. In rev-vdW-DF2's tests of this slab with Cl, CO and an adatom, a finer k-mesh than the energies' moved an energy of adsorption by up to 0.02 eV (0.9%), a wider cell (where the site was the same) by 0.010 eV (0.5%), and more held layers by 0.007 eV (0.4%), where the percentages are of those energies' mean size.", "method": "Plane-wave PAW DFT in our DFT code. rev-vdW-DF2 made the structures and vibrations, from starts that learned potentials proposed, and r²SCAN+rVV10, optB88-vdW and RPBE are single points on those structures. optB88-vdW is close kin to rev-vdW-DF2, so their agreement shows little. RPBE has no dispersion, so it binds large fragments too weakly, to the slab and to each other. A star marks what is adsorbed. Energies are electronic, with no zero-point energy unless they say so. PET-MAD ran with D3 dispersion. The slab is Mo99, with its lowest 45 atoms held, in a cell of 1.67 nm² by 27.5 Å, with a dipole correction. Its k-mesh is 2×2 shifted for structures and 2×2 shifted for energies, which are extrapolated from a Gaussian smearing of 0.2 eV. Each energy had a search for lower electronic states. rev-vdW-DF2's also tested for a magnet, and the other methods have spin only where it found one. In a bond or a structure the slab's atoms are marked (s) and the layer's (l), and z is from the slab's highest atom under the layer alone. Atoms count as bonded within 1.22 times the sum of their covalent radii plus 0.1 Å, and hollows of different stacking aren't told apart. Wavenumbers are with the slab held still, so by the reduced mass the stretch of a bond to one of its atoms is too low, by up to about half where that atom is much the lighter. The layer is held still too, so the stretch of a heavy atom's bond to one of its light atoms can be several times too low. The layer's copies are spectators, and whatever the equation names is added to them. Every structure has that same count, which stay whole on the slab but are arranged anew, and its energy is taken against the layer alone, as its own search arranged it, which needn't be the lowest way. What is added can squeeze the spectators into the rest of a small cell, which can cost more than on a wide face at this coverage. Only a metal atom that is added, bare or in a complex, may bond to spectators, and not if one of its ligands is their like. Any other bond to one counts as another species, and so as another step. Whether such a layer would form, or last at a process's temperature, isn't tested here. Each reactant and product is at its lowest found, in a cell of its own with the whole layer.", "the_layer_alone_in_rev-vdW-DF2": {"copies_by_their_bonds": {"C to 1 Mo (×2); C to 2 Mo (×4)": 1, "C to 1 Mo (×3); C to 2 Mo (×4); H to 1 Mo": 1}}, "search": "The learned potential PET-MAD began 18 scans and 40 guesses with the bonds half made, tried tops in 112 further arrangements of the spectators, and refined the lowest. DFT tried 3 of its lowest paths, and a lower one may exist. Moves between sites, of the spectators too, are taken to be faster than the step.", "known_errors": ["Against 15 barriers of small molecules on Ru, Rh, Ir and NiAl, derived from measurements (three are those of functionals that match molecular beams, one of them RPBE), the mean absolute error was 0.41 eV (46% of the mean size) in rev-vdW-DF2, 0.50 (55%) in r²SCAN+rVV10, 0.35 (39%) in optB88-vdW and 0.16 (18%) in RPBE. On average rev-vdW-DF2 put the 7 from the gas 0.56 eV (77%) too low, the 5 splittings on the surface 0.29 eV (31%) too low and the 3 recombinations 0.28 eV (22%) too high. In rev-vdW-DF2, 29 differences between them of over 0.2 eV (0.87 on average) were 58% off, and 86% had the right sign. So rev-vdW-DF2 missed our pass mark (0.2 eV and 25%, with differences under 50% off and 85% right in sign). RPBE met it. Trends between faces are barely tested. No measured case had a halogen, a precursor or a large ligand, or was on Mo or a silicide.", "That check is of clean faces. Among spectators only two values were checked, water's binding among O on Ru and CO's barrier to burning among O on Rh (with 0.44 of a layer, against the measured 0.5), and the mean absolute error was 0.18 eV (20% of the mean size) in rev-vdW-DF2, 0.33 (37%) in r²SCAN+rVV10, 0.18 (21%) in optB88-vdW and 0.27 (30%) in RPBE. These are too few for a pass.", "A lower arrangement may exist. A fragment that is no step's reactant has seldom had such a start.", "Of 161 random states and tops on covered faces, a search twice as long from another seed found one lower by over 0.1 eV for 29 (18%), by 1.12 eV at most, and only a higher one for 25. It found one for 1 of the 2 that had none.", "In 14 random cases with no spin in the narrower cells, VASP's r²SCAN+rVV10 gave the saddles' heights over their two ends within 0.008 eV of this program's on average (1.0% of their mean size), and 0.04 eV at worst."], "outcome": "The top is a saddle that was converged on DFT's forces, with a negative curvature along its mode. DFT relaxations from its two sides gave the structures before and after it. Those could stop at 0.05 eV/Å, so either may be a shelf and no true minimum.", "top_above_the_reactants_eV": {"covered": {"rev-vdW-DF2": 0.46, "r²SCAN+rVV10": 0.56, "optB88-vdW": 0.48, "RPBE": 0.6, "range": "0.14 eV, 27% of their mean size (0.10 eV without RPBE)"}, "clean": {"rev-vdW-DF2": 0.6, "r²SCAN+rVV10": 0.63, "optB88-vdW": 0.69, "RPBE": 1.07}}, "top_above_the_free_molecule_eV": {"covered": {"rev-vdW-DF2": -1.37, "r²SCAN+rVV10": -1.57, "optB88-vdW": -1.37, "RPBE": -0.34, "range": "1.23 eV, 106% of their mean size (0.20 eV without RPBE)", "signs": "agree"}, "clean": {"rev-vdW-DF2": -1.16, "r²SCAN+rVV10": -1.42, "optB88-vdW": -1.07, "RPBE": 0.0}}, "top_above_the_products_eV": {"covered": {"rev-vdW-DF2": 1.82, "r²SCAN+rVV10": 1.97, "optB88-vdW": 1.95, "RPBE": 2.13, "range": "0.31 eV, 16% of their mean size (0.15 eV without RPBE)"}, "clean": {"rev-vdW-DF2": 2.0, "r²SCAN+rVV10": 2.12, "optB88-vdW": 2.18, "RPBE": 2.55}}, "reaction_energy_eV": {"covered": {"rev-vdW-DF2": -1.36, "r²SCAN+rVV10": -1.41, "optB88-vdW": -1.47, "RPBE": -1.52, "range": "0.16 eV, 11% of their mean size (0.11 eV without RPBE)", "signs": "agree"}, "clean": {"rev-vdW-DF2": -1.4, "r²SCAN+rVV10": -1.49, "optB88-vdW": -1.49, "RPBE": -1.48}}, "rise_of_the_top_from_the_clean_face_eV": {"rev-vdW-DF2": -0.2, "r²SCAN+rVV10": -0.15, "optB88-vdW": -0.29, "RPBE": -0.34, "range": "0.19 eV, 78% of their mean size (0.14 eV without RPBE)", "signs": "agree"}, "rates": {"about": "By transition-state theory, at kT/h over the highest in free energy of the top and the two sides, with no tunnelling, diffusion or count of equivalent paths. Where two fragments meet, a constant is per site, and is to be multiplied by both coverages. The adsorbate's atoms vibrate harmonically on a rigid slab, with imaginary modes and those under 50 cm⁻¹ raised to that, which understates the entropy of what is loosely bound. They leave out the layer's own vibrations and the entropy of its arrangements.", "°C": [200, 300, 400], "forward": {"rev-vdW-DF2_zero_point_change_to_the_top_eV": -0.18, "rev-vdW-DF2_prefactor_over_the_top_at_300_°C_per_s": "3.5e+12", "log10_rate_constant_per_s": {"rev-vdW-DF2": [9.5, 10.1, 10.5], "r²SCAN+rVV10": [8.4, 9.2, 9.7], "optB88-vdW": [9.3, 9.9, 10.4], "RPBE": [8.0, 8.8, 9.4], "range": [1.5, 1.3, 1.1], "range_without_RPBE": [1.1, 0.9, 0.8]}}, "backward": {"rev-vdW-DF2_zero_point_change_to_the_top_eV": -0.09, "rev-vdW-DF2_prefactor_over_the_top_at_300_°C_per_s": "1.8e+12", "log10_rate_constant_per_s": {"rev-vdW-DF2": [-6.3, -3.0, -0.7], "r²SCAN+rVV10": [-7.8, -4.3, -1.8], "optB88-vdW": [-7.6, -4.1, -1.6], "RPBE": [-9.5, -5.7, -3.0], "range": [3.2, 2.7, 2.3], "range_without_RPBE": [1.5, 1.3, 1.1]}}, "from_the_gas": {"about": "Of an ideal gas that is trapped at every collision, and then either leaves or takes this step, on 15 sites a nm². It assumes a free way to where the path begins, which may be a ready hole in the layer, so the real chance may be orders of magnitude lower.", "collisions_per_site_and_s_at_10_Pa": [12000.0, 11000.0, 10000.0], "log10_chance_per_collision_if_the_way_in_is_free": {"rev-vdW-DF2": [0.0, 0.0, 0.0], "r²SCAN+rVV10": [0.0, 0.0, 0.0], "optB88-vdW": [0.0, 0.0, 0.0], "RPBE": [-0.1, -0.5, -0.9], "range": [0.1, 0.5, 0.9], "range_without_RPBE": [0.0, 0.0, 0.0]}}}, "in_rev-vdW-DF2": {"apart": {"HCOOH*": "O to 1 Mo (×2); C to 2 Mo", "H*": "H to 2 Mo", "HCOO*": "O to 1 Mo (×2)"}, "along_the_path": {"before": {"eV_against_the_top_on_the_structures_mesh": -0.42, "parting_O4–H5_Å": 0.99, "bonded": "O to 1 Mo (×2); C to 2 Mo"}, "top": {"eV_against_the_top_on_the_structures_mesh": 0.0, "parting_O4–H5_Å": 1.32, "bonded": "O to 1 Mo (×2); C to 2 Mo; H to 1 Mo"}, "after": {"eV_against_the_top_on_the_structures_mesh": -1.42, "parting_O4–H5_Å": 3.18, "bonded": "O to 1 Mo (×2); C to 2 Mo; H to 3 Mo"}}, "at_the_top": {"bonds_to_the_slab_Å": {"O1–Mo(s)": [2.0], "C2–Mo(s)": [2.29, 2.36], "O4–Mo(s)": [2.19], "H5–Mo(s)": [2.06]}, "own_bonds_Å": {"O1–C2": 1.36, "C2–H3": 1.1, "C2–O4": 1.39}, "bader_charge_e": -1.08, "bader_charges_e": {"O1": -1.06, "C2": 0.79, "H3": 0.05, "O4": -1.0, "H5": 0.14}, "work_function_eV": {"the_layer_alone": 3.6, "with_it": 3.88}, "wavenumbers_cm-1": "1369i 108 167 176 332 410 489 555 788 855 1019 1036 1102 1289 2952", "to_the_nearest_spectators_Å": ["O1–H(l) 2.48", "O4–H(l) 2.57"], "structure_Å": "O1 0.00 0.00 1.89; C2 -0.93 -0.99 1.85; H3 -0.79 -1.79 2.59; O4 -2.27 -0.63 1.75; H5 -2.46 0.01 0.61; Mo(s) 0.52 -0.54 0.03; Mo(s) -1.92 -1.86 -0.02; H(l) -0.24 2.44 1.51; H(l) -4.47 0.65 2.11"}}, "notes": ["Some of the clean face's values are from a cell of another width."], "doubts": ["The barrier to getting through the layer from the gas has no estimate here, and may be what limits this step."], "run_times": ["a search for a fragment's layers with the learned potential PET-MAD (225 atoms): 5,498 s on 16 vCPUs (AMD EPYC).", "anneals by molecular dynamics, and relaxations with a learned potential, and not DFT (135 atoms): 91 s on one shared H100.", "relaxations with a learned potential, and not DFT (135 atoms): 1 s on one shared H100.", "rev-vdW-DF2 relaxation of a slab in our DFT code, 4 runs (135 atoms): 321 to 758 s each on 16 vCPUs (AMD EPYC, Intel Xeon).", "rev-vdW-DF2 single point on a slab in our DFT code, with a search for lower electronic states, 3 runs (135 to 140 atoms): 79 to 937 s each on 16 vCPUs (AMD EPYC, Intel Xeon).", "a search for a fragment's poses with the learned potential PET-MAD (104 atoms): 499 s on 16 vCPUs (Intel Xeon).", "a search for a step's saddles with the learned potential PET-MAD, 2 runs (104 to 140 atoms): 1,308 to 2,174 s each on 16 vCPUs (AMD EPYC).", "a search for a fragment's poses among spectators with the learned potential PET-MAD (140 atoms): 814 s on 16 vCPUs (Intel Xeon).", "rev-vdW-DF2 search for a saddle and its ends in our DFT code, with the learned potential PET-MAD choosing the steps (140 atoms): 2,063 s on 16 vCPUs (AMD EPYC).", "r²SCAN+rVV10 single point on a slab in our DFT code, with a search for lower electronic states, 2 runs (135 to 140 atoms): 432 to 502 s each on 16 vCPUs (AMD EPYC).", "optB88-vdW single point on a slab in our DFT code, with a search for lower electronic states, 2 runs (135 to 140 atoms): 86 to 95 s each on 16 vCPUs (AMD EPYC).", "RPBE single point on a slab in our DFT code, with a search for lower electronic states, 2 runs (135 to 140 atoms): 60 to 93 s each on 16 vCPUs (AMD EPYC).", "rev-vdW-DF2 force constants of an adsorbate by finite differences in our DFT code (140 atoms): 3,641 s on 16 vCPUs (Intel Xeon)."]}